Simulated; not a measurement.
{"formula": "LiGdTe2", "space_group": "R-3m", "property": "Mössbauer parameters", "of": {"nucleus": "155Gd"}, "method": {"name": "r²SCAN+rVV10", "program": "dft", "known_error": "In our tests its isomer shifts missed 17 measured ones by 0.02 mm/s on average, of a range of 0.7."}, "notes": ["The parameters are for atoms at rest. Velocities are for the γ ray of 86.5 keV. The coupling is eQVzz, for the ground level's tabulated quadrupole moment Q of +1270 mb (Stone, IAEA, INDC(NDS)-0833, 2021).", "The isomer shift is against a source in SmPd₃, from the density at the nucleus by a straight line that is fitted to the measured shifts of 17 sites. Thirteen of those sites are in closely related silicides, and none is in an oxide. In our tests on three metals, Vzz was 0.4 to 1.6 times the measured one.", "Spin–orbit coupling is left out, which can move the gradients at and beside Gd and Te. In our tests it moved some heavy elements' by next to nothing, and Bi's in Bi₂Se₃ by over half.", "The gradients are those of the magnetic state, whose order, uneven filling of the orbitals or slight distortion can give a site a gradient or an asymmetry that the structure's symmetry forbids.", "The remaining notes are on the crystal's structure and ground state.", "The gap in r²SCAN+rVV10 is typically 20 to 30% too narrow, by our tests.", "With spin–orbit coupling a gap in r²SCAN+rVV10 is usually too narrow, so it needn't be nearer the real one than the gap without.", "r²SCAN+rVV10 can choose the wrong magnetic order, or give one to a crystal that really has none."], "structure": {"cell": {"a": 4.359, "c": 21.055}, "sites": [["Li", "3a", 0, 0, 0], ["Gd", "3b", 0, 0, 0.5], ["Te", "6c", 0, 0, 0.2524]], "relaxed_in": "r²SCAN+rVV10", "starting_structure": "a calculated one, made by putting other elements into a structure from the Materials Project or the Crystallography Open Database and relaxing it with the learned potential PET-OMat"}, "values": {"sites": {"Gd": {"isomer_shift_mm_per_s": 0.53, "quadrupole_coupling_mm_per_s": -0.17, "Vzz_1e21_V_per_m2": -0.38, "asymmetry": 0.17, "Vzz_axis": "along c"}}}, "ground_state": {"method": "r²SCAN+rVV10", "program": "dft", "energy_above_hull_meV_per_atom": 0, "magnetic_order": "antiferromagnetic"}, "notes_on_the_results": {"notes": ["No hyperfine field is given, since in our tests at Eu and Gd its contact part was 3 to 8 times the whole measured field."]}, "run_times": {"this_property": ["r²SCAN+rVV10 single point with electric field gradients (8 atoms, 196 k-points, spin-polarised): 20 s on 16 vCPUs (AMD EPYC)."]}}